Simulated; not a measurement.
{"formula": "Sr10CoFe4Mo5O30", "space_group": "P1", "property": "effective masses", "method": {"name": "r²SCAN+U without spin–orbit coupling or phonons, as the bare bands' conductivity masses, averaged over each edge's carriers at 300 K", "program": "The DFT code and BoltzTraP2 26.3.1"}, "notes": ["A carrier's mass is the harmonic mean over directions.", "The distance to the next band is the least at one k-point, among the states within 0.1 eV of the edge.", "A density-of-states mass is that of one band with both spins which would hold as many carriers.", "The moments are held in their order, which a real crystal may have lost at 300 K. Another order, even of nearly the same energy, can halve or double a heavy mass.", "Values are capped at 50 mₑ. A heavier mass is only rough, and the interpolation's noise can make it far too light.", "The calculated cell is nearly 5 copies of a smaller one. That folds the bands, so the next band can be the same one, brought from another wavevector.", "These masses can depend strongly on the U, and with the same U two codes differed by a quarter in one of our tests. Real carriers in such a crystal may hop as small polarons, which are left out.", "The remaining notes are on the crystal's structure and ground state.", "The crystal's structure is within 0.1 Å of space group P-1.", "In our tests on oxides, the gap in r²SCAN with a U missed measured ones by 0.5 eV on average, and was about as often too wide as too narrow.", "r²SCAN+U can choose the wrong magnetic order, or give one to a crystal that really has none.", "With a U, an order of the d orbitals can distort a crystal far more than it really does."], "caution": "Some of these results are doubtful; see the notes after them.", "structure": {"cell": {"a": 7.979, "b": 9.661, "c": 9.689, "alpha": 80.16, "beta": 66.11, "gamma": 65.98}, "sites": [["Sr", "1a", 0, 0, 0], ["Sr", "1a", 0.0934, 0.6023, 0.2015], ["Sr", "1a", 0.1986, 0.1994, 0.397], ["Sr", "1a", 0.2961, 0.7987, 0.6029], ["Sr", "1a", 0.3965, 0.4008, 0.7959], ["Sr", "1a", 0.4912, 0.0024, 0.0014], ["Sr", "1a", 0.5978, 0.6002, 0.1965], ["Sr", "1a", 0.6947, 0.1991, 0.3998], ["Sr", "1a", 0.7964, 0.7992, 0.599], ["Sr", "1a", 0.8918, 0.4023, 0.7999], ["Co", "1a", 0.4455, 0.7008, 0.8991], ["Fe", "1a", 0.0454, 0.3005, 0.0994], ["Fe", "1a", 0.2462, 0.4996, 0.4993], ["Fe", "1a", 0.6448, 0.901, 0.3004], ["Fe", "1a", 0.8461, 0.0996, 0.6992], ["Mo", "1a", 0.1473, 0.8993, 0.2998], ["Mo", "1a", 0.345, 0.1003, 0.6998], ["Mo", "1a", 0.5452, 0.3016, 0.0983], ["Mo", "1a", 0.7463, 0.4999, 0.4988], ["Mo", "1a", 0.9445, 0.701, 0.9002], ["O", "1a", 0.0127, 0.9705, 0.5026], ["O", "1a", 0.0372, 0.4923, 0.9698], ["O", "1a", 0.0547, 0.1082, 0.2257], ["O", "1a", 0.0854, 0.6268, 0.6925], ["O", "1a", 0.1065, 0.079, 0.7114], ["O", "1a", 0.1794, 0.7193, 0.8895], ["O", "1a", 0.2125, 0.1689, 0.9037], ["O", "1a", 0.2373, 0.6965, 0.3676], ["O", "1a", 0.2554, 0.3035, 0.6315], ["O", "1a", 0.2823, 0.8311, 0.0925], ["O", "1a", 0.312, 0.28, 0.1109], ["O", "1a", 0.3789, 0.9242, 0.2868], ["O", "1a", 0.4081, 0.3707, 0.3081], ["O", "1a", 0.4349, 0.8957, 0.7695], ["O", "1a", 0.4545, 0.5056, 0.0306], ["O", "1a", 0.4778, 0.0327, 0.4959], ["O", "1a", 0.5121, 0.4811, 0.5087], ["O", "1a", 0.5849, 0.1187, 0.6896], ["O", "1a", 0.6079, 0.5732, 0.7035], ["O", "1a", 0.6362, 0.0951, 0.1726], ["O", "1a", 0.6543, 0.7097, 0.4276], ["O", "1a", 0.6786, 0.2302, 0.8961], ["O", "1a", 0.7146, 0.6765, 0.9071], ["O", "1a", 0.7777, 0.321, 0.0905], ["O", "1a", 0.8118, 0.7672, 0.1035], ["O", "1a", 0.8368, 0.2972, 0.5697], ["O", "1a", 0.855, 0.9014, 0.8279], ["O", "1a", 0.8794, 0.4348, 0.2943], ["O", "1a", 0.9124, 0.8827, 0.3075], ["O", "1a", 0.9779, 0.5226, 0.4911]], "relaxed_in": "r²SCAN+U (U = 2.3 eV on Co, 2.5 eV on Fe and 2.7 eV on Mo)", "starting_structure": "a calculated one from the Materials Project"}, "values": {"electron_mass_mₑ": 3.1, "electron_masses_by_direction_mₑ": {"at 17° from [1−10]": 2.2, "at 11° from [110]": 2.5, "at 18° from the normal to the ab plane": 8.4}, "electron_density_of_states_mass_mₑ": 2.6, "effective_density_of_conduction_states_at_300_K_per_cm3": 1.1e+20, "distance_to_the_next_conduction_band_of_its_spin_eV": 0.01, "distance_to_the_conduction_bottom_of_the_other_spin_eV": 0.2, "hole_mass_mₑ": 3.1, "hole_masses_by_direction_mₑ": {"along a": 1.1, "at 10° from [1−1−1]": 33, "at 11° from [01−1]": "over 50"}, "hole_density_of_states_mass_mₑ": 5.3, "effective_density_of_valence_states_at_300_K_per_cm3": 3.1e+20, "distance_to_the_next_valence_band_of_its_spin_eV": 0.01, "distance_to_the_valence_top_of_the_other_spin_eV": 1.09}, "ground_state": {"method": "r²SCAN+U", "program": "dft", "energy_above_hull_meV_per_atom": 11, "magnetic_order": "ferrimagnetic"}, "notes_on_the_results": {"notes": ["Holes: 1.08 mₑ along a, 33.3 at 10° from [1−1−1] and 160 at 11° from [01−1], with a harmonic mean of 3.11. Their density-of-states mass, that of one band with both spins which would hold as many carriers as all their valleys do, is 5.35 mₑ. At the edge's own wavevector, the next band of its spin lies 0.03 eV lower. Among the states within 0.1 eV of the edge, that vertical distance falls to about 0.01 eV. The other spin's edge lies about 1.09 eV lower.", "The remaining notes are on the crystal's structure and ground state.", "The crystal's relaxation began in space group I4/m with 50 atoms in the primitive cell, and didn't keep that symmetry.", "By learned potentials' estimate, a mixture with Sr₂₀CoFe₉Mo₁₀O₆₀ (from the Materials Project, space group P-1), which is not calculated here, lies about 4 meV per atom below the lowest calculated mixture of competing phases. That is too little for an estimate to count, so the energy above the hull may be too low. The estimate rests on a structure that a learned potential relaxed, and DFT didn't.", "The lowest calculated mixture of competing phases rests on the fitted energy of Co, with which that metal's compounds are usually off by 0.1 eV for each of its atoms, and seldom by over 0.3. Alloys and other metal-rich compounds of Co are left out in r²SCAN+U, and one of them might lower the mixture."], "on_the_method": {"known_error": "We have no test on magnets or on bands as narrow as its electrons' and holes', whose masses depend strongly on the functional and the U, and whose real carriers often hop as small polarons."}}, "run_times": {"this_property": ["r²SCAN+U single point with band energies, 10 runs (50 atoms, 80 k-points, spin-polarised): from 2.7 min (bands at 61 k-points) to 21 min (bands at 160 k-points) on 16 vCPUs, summing to 92 min.", "BoltzTraP2, band interpolation and Boltzmann transport (50 atoms, 17 bands, 591 irreducible k-points): 13 s on 4 vCPUs (AMD EPYC).", "Together these used 25 vCPU-hours."]}}